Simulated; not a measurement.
{"formula": "Cu2AlSeS2", "space_group": "Cc", "property": "plasma frequency and Fermi velocity", "method": {"name": "r²SCAN", "program": "The DFT code and BoltzTraP2 26.3.1", "known_error": "In our tests on 28 metals, its plasma frequencies missed the measured ones by 13% in the median and were mostly too high, most of all in the magnets Fe and FeSn, at 1.7 and 2.6 times the measured."}, "notes": ["BoltzTraP2 interpolated the bands from 282 irreducible k-points. The sums over the Fermi surface are at 300 K, without spin–orbit coupling. The plasma frequency is Drude's, unscreened. All electrons are taken to have one mean free path λ, which isn't calculated. Correlations that make electrons heavier are left out."], "structure": {"cell": {"a": 6.569, "b": 11.38, "c": 6.476, "beta": 109.02}, "sites": [["Cu", "4a", 0, 0.0921, 0], ["Cu", "4a", 0.0065, 0.2576, 0.4827], ["Al", "4a", 0.4948, 0.0843, 0.4942], ["Se", "4a", 0.3783, 0.4149, 0.1141], ["S", "4a", 0.3742, 0.0815, 0.1193], ["S", "4a", 0.3726, 0.2463, 0.6143]], "relaxed_in": "r²SCAN", "starting_structure": "a calculated one from the Open Quantum Materials Database"}, "values": {"plasma_frequency_eV": 2.43, "rms_fermi_velocity_1e5_m_per_s": 2.88, "resistivity_times_mean_free_path_1e-16_ohm_m2": 25.2, "lowest_plasma_frequency_eV": 2.04, "highest_plasma_frequency_eV": 2.94, "resistivity_times_mean_free_path_along_best_axis_1e-16_ohm_m2": 17.0, "resistivity_times_mean_free_path_along_worst_axis_1e-16_ohm_m2": 35.1}, "ground_state": {"method": "r²SCAN", "program": "dft", "energy_above_hull_meV_per_atom": 29, "magnetic_order": "none"}, "notes_on_the_results": {"notes": ["The plasma frequency is 2.94 eV at 4° from c, 2.21 at 4° from the normal to the bc plane and 2.04 along b, with a root mean square of 2.43. On their own k-mesh, these sums have 0.52 states per eV and atom at the Fermi level.", "The resistivity times λ is 17.0 × 10⁻¹⁶ Ω m² at 2° from c, 31.4 at 2° from the normal to the bc plane and 35.1 along b, with a harmonic mean of 25.2."]}, "run_times": {"this_property": ["r²SCAN single point with band energies, 3 runs (12 atoms, 6×6×6 k-mesh): from 25 s (bands at 94 k-points) to 45 s (bands at 282 k-points) on 16 vCPUs (AMD EPYC), summing to 1.7 min.", "BoltzTraP2, band interpolation and Boltzmann transport, 2 runs (12 atoms, 5 bands): 2 s (94 irreducible k-points) and 2 s (282 irreducible k-points) on 4 vCPUs (Intel Xeon).", "Together these used 28 vCPU-minutes."]}}